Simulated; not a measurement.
{"formula": "Nb4V3Rh", "space_group": "P4/mmm", "property": "orbital make-up of the electronic states", "method": {"name": "r²SCAN, with Löwdin's projections of the states", "program": "our DFT code", "known_error": "In our tests on 61 crystals, our DFT code and VASP agreed within 0.05 eV on a centre and 1 point on a share nine times in ten, but another choice of orbitals often changes a share by 10 to 60% of itself, and typically moves a centre by 0.1 eV, or by 0.3 for an early metal's d and 0.7 for a metal's p."}, "notes": ["Our DFT code projects the states on free atoms' orbitals, made orthogonal by Löwdin's method, and our own script averages over energy, so counts and shares are approximate.", "A shell's centre is the mean energy of the middle 80% of its filled states, over all its element's atoms, and its marks are the means around their 10% and 90% points. Its count includes its share of the bonds, so a formally empty shell has one too.", "Energies are from the Fermi level, and states are counted down to −12 eV, or −17 for Nb 4d and V 3d. A shell may have gaps between its marks, so its centre is a mean and needn't be a level. Weight in a distant band can pull a mark far out, and the centre too.", "Densities of states are of both spins, and are converged to about 5%, except beside narrow peaks and in dips. Those at the Fermi level are averaged over about 0.1 eV, so beside a steep edge they take in its tail.", "The rest of the states lies in shells that aren't named, such as most elements' outer s, or in no orbital, as between the atoms. Most metals' empty p shells aren't projected on, so their neighbours' counts and shares take in part of that weight."], "caution": "The crystal's structure or ground state is in some doubt; see the notes after the results.", "structure": {"cell": {"a": 4.451, "c": 6.337}, "sites": [["Nb", "4i", 0, 0.5, 0.2455], ["V", "1a", 0, 0, 0], ["V", "1b", 0, 0, 0.5], ["V", "1c", 0.5, 0.5, 0], ["Rh", "1d", 0.5, 0.5, 0.5]], "relaxed_in": "r²SCAN", "starting_structure": "a calculated one from the Alexandria database"}, "values": {"filled_shells": {"Nb 4d": {"electrons_per_atom": 4.3, "centre_eV": -2.04, "lower_mark_eV": -4.0, "upper_mark_eV": -0.5}, "V 3d": {"electrons_per_atom": 3.9, "centre_eV": -1.28, "lower_mark_eV": -3.1, "upper_mark_eV": -0.2}, "Rh 4d": {"electrons_per_atom": 8.1, "centre_eV": -3.52, "lower_mark_eV": -4.3, "upper_mark_eV": -1.5}}, "states_at_the_fermi_level_per_eV_per_atom": 0.88, "mean_states_per_eV_per_atom_in_ranges_from_the_fermi_level": {"−1.5 to 0 eV": 1.37, "−0.3 to 0 eV": 1.24, "0 to 0.3 eV": 0.71, "0 to 1.5 eV": 0.8}, "shares_at_the_fermi_level_percent": {"V 3d": 48, "Nb 4d": 33, "Rh 4d": 4, "the rest": 15}, "states_at_the_fermi_level_per_eV_per_atom_of_its_element": {"Nb 4d": 0.59, "V 3d": 1.12, "Rh 4d": 0.3}}, "ground_state": {"method": "r²SCAN", "program": "our DFT code", "energy_above_hull_meV_per_atom": 58, "magnetic_order": "antiferromagnetic", "kind_of_order_is_decided_in_this_method": false}, "notes_on_the_results": {"notes": ["Within 1.5 eV of the Fermi level the density of states, per eV and atom and averaged over about 0.1 eV, is highest (1.59) at −1.15 eV. It stays above half of that from −2.53 to +0.08 eV, which reaches beyond those 1.5 eV. Within 1.5 eV of the Fermi level it is lowest (0.65) at +0.25 eV.", "The remaining notes are on the crystal's structure and ground state.", "The magnetic order is undecided, since the lowest states are too close to rank with confidence. DFT often gives a metal weak moments that the real one lacks, so this one's may not be real."]}, "run_times": {"this_property": ["Our DFT code, r²SCAN single point with density of states, 2 runs (16 atoms, 1,350-point k-mesh for the density of states, spin-polarised): 46 s (192 k-points) and 77 s (720 k-points) on 16 vCPUs (AMD EPYC)."]}}